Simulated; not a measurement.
{"material": "amorphous Al₇₇P₂₃ oxide", "family": "silicate glasses and oxynitrides", "design": {"base": "Al", "second": "P", "second_percent": 23, "third": null, "third_percent": 0, "fourth": null, "fourth_percent": 0, "nitrogen": 0}, "nominal_atomic_percent": {"Al": 28.21, "O": 63.37, "P": 8.42}, "method": "One cell of this glass, which learned potentials quenched from the melt and DFT then relaxed. One cell's values scatter about the glass's. Springs kept the hot anions from pairing. So fast a quench leaves more disorder than a real glass has, and the composition may really crystallise or unmix. VASP then calculated the cells in r²SCAN+rVV10 at one k-point, without spin. A cell counts as relaxed if no force is over 0.15 eV/Å. A learned potential proposes how the ions follow a strain or a field, and directions in which it slides are pinned. That can leave one cell's modulus a fifth too high. The moduli are Voigt's averages, an upper bound. Neighbours are counted within 1.32 times the cation's usual distance to its three nearest anions, and their means are over the cations. The mean bond length averages each kind of bond's median. The formation energy is from the elements' crystals and molecules, whose runs had their own cutoff and k-meshes, with no correction. The electrons' responses are plain r²SCAN's. The spectrum is of independent electrons on a finer mesh, with the empty bands raised by HSE06's shift. Tauc's line is fitted where α is 30,000 to 200,000 per cm, and no gap is given where it ends well below the cells' lowest transitions. The index is at 633 nm, from ε∞ in a finite field, with that spectrum's dispersion.", "check_against_measurements": {"summary": "Against measurements on dense films and bulk glasses of oxides and oxynitrides, this method's mean error, and its root-mean-square error in a change, were: density 1% low and 5% (45 cases); Young's modulus 18% low and 21% (29 cases); index 1% high and 3% (34 cases); dielectric constant κ 3% low and 37% (76 cases); Tauc gap 13% low and 23% (31 cases, and 1 with no value). Over amorphous materials of all sorts, they were 1% high and 2% for 50 bond lengths, and 1% high and 13% for 53 coordination numbers. No formation energy or thermal conductivity was compared.", "properties": {"density": {"bar": "met", "least_change_taken_as_resolved": "12%"}, "Young's modulus": {"bar": "missed, with an error in a change of 21% (23% among films), against a bar of 11% and 64% for predicting no change", "least_change_taken_as_resolved": "26%"}, "refractive index": {"bar": "missed, with an error in a change of 4.1% among films, against a bar of 3.5% and 19% for predicting no change", "least_change_taken_as_resolved": "7%"}, "dielectric constant κ": {"bar": "missed, with an error in a change of 37% (45% among films), against a bar of 15% and 90% for predicting no change", "least_change_taken_as_resolved": "57%"}, "Tauc gap": {"bar": "missed, with an error in a change of 23%, against a bar of 9% and 39% for predicting no change", "least_change_taken_as_resolved": "26%"}, "mean bond length": {"bar": "missed, with an error in a change of 2.7% among films, against a bar of 2% and 22% for predicting no change", "least_change_taken_as_resolved": "4%"}, "mean coordination number": {"bar": "missed, with an error in a change of 13% (15% among films), against a bar of 10% and 69% for predicting no change", "least_change_taken_as_resolved": "17%"}}}, "atoms_in_the_cell": {"Al": 29, "O": 66, "P": 9}, "density_g_per_cm3": 2.94, "youngs_modulus_gpa": 115.447, "mean_coordination": 4.447, "mean_bond_length_angstrom": 1.752, "formation_energy_ev_per_atom": -3.008, "static_dielectric_constant": 6.558, "refractive_index": 1.609, "tauc_gap_ev": 6.144, "bulk_modulus_gpa": 74.359, "shear_modulus_gpa": 46.505, "electronic_dielectric_constant": 2.556, "hse06_gap_between_levels_at_gamma_ev": 6.018, "failures": [], "structure_from_the_learned_potential": {"cubic_cell_side_angstrom": 10.605, "positions_angstrom": {"Al": [[2.95, 6.107, 5.95], [6.702, 6.203, 9.09], [8.957, 3.887, 10.228], [7.392, 2.778, 2.459], [1.11, 7.893, 2.153], [3.067, 9.713, 2.709], [10.441, 0.85, 5.346], [8.396, 5.417, 1.965], [9.948, 2.212, 2.738], [2.883, 5.275, 3.064], [0.842, 5.517, 0.698], [9.53, 1.92, 8.217], [3.735, 2.518, 9.34], [3.506, 3.511, 5.15], [2.711, 0.697, 5.536], [7.913, 10.48, 3.746], [4.008, 1.952, 3.153], [1.022, 8.64, 5.176], [2.522, 8.795, 10.165], [6.645, 8.09, 2.25], [6.376, 9.355, 6.094], [6.29, 4.229, 0.235], [8.428, 4.499, 4.525], [0.668, 3.396, 5.731], [0.034, 6.187, 6.207], [6.765, 1.834, 9.692], [9.046, 7.725, 3.866], [6.319, 2.033, 5.439], [9.448, 7.986, 0.856]], "O": [[3.644, 6.617, 4.329], [9.986, 4.668, 5.406], [3.06, 6.024, 7.734], [1.739, 3.983, 1.188], [9.516, 9.106, 7.952], [7.566, 4.862, 9.721], [1.186, 10.352, 5.707], [5.689, 1.718, 2.23], [0.381, 7.253, 0.5], [3.572, 10.348, 6.719], [6.152, 0.463, 10.582], [5.945, 6.842, 3.397], [7.941, 7.158, 1.29], [9.684, 5.027, 0.752], [4.645, 2.112, 4.95], [3.698, 9.646, 9.16], [4.009, 5.856, 1.708], [9.441, 9.401, 10.416], [4.534, 1.255, 8.414], [2.666, 1.84, 1.998], [2.159, 9.099, 1.254], [10.123, 7.662, 5.191], [0.987, 4.758, 7.223], [10.442, 0.551, 8.916], [3.343, 7.236, 10.313], [4.573, 4.798, 5.879], [7.697, 2.742, 0.393], [7.142, 5.236, 5.609], [10.029, 3.273, 9.118], [1.808, 8.705, 3.619], [9.007, 3.731, 2.808], [8.613, 6.045, 3.58], [4.234, 10.506, 1.455], [5.311, 3.012, 10.031], [1.068, 9.031, 9.194], [5.393, 7.9, 0.948], [1.487, 5.35, 9.612], [10.21, 2.076, 6.598], [7.616, 8.695, 3.713], [4.465, 8.744, 3.268], [7.829, 1.582, 8.395], [5.923, 5.649, 7.675], [0.297, 1.961, 1.261], [2.267, 2.399, 5.861], [7.265, 2.991, 4.311], [3.715, 3.72, 3.36], [1.49, 6.145, 2.379], [5.226, 8.1, 5.533], [3.232, 0.442, 3.876], [7.672, 7.637, 8.903], [5.745, 9.802, 7.689], [10.0, 8.351, 2.502], [5.394, 5.811, 10.294], [8.426, 1.253, 2.68], [6.248, 3.226, 6.814], [2.16, 4.777, 4.961], [6.81, 4.5, 1.88], [1.606, 7.23, 6.102], [2.971, 3.693, 8.342], [9.345, 10.356, 4.705], [6.632, 9.993, 2.12], [6.705, 0.27, 5.165], [0.258, 2.189, 4.216], [7.747, 8.31, 6.496], [2.295, 2.031, 10.235], [9.434, 6.638, 7.491]], "P": [[4.472, 6.749, 0.59], [2.112, 4.964, 8.307], [4.365, 10.382, 8.018], [5.662, 0.329, 1.395], [4.857, 7.575, 4.142], [8.577, 7.871, 7.677], [6.027, 4.712, 6.484], [1.737, 2.462, 0.996], [10.32, 9.702, 9.205]]}}, "structure_relaxed_by_dft": {"cubic_cell_side_angstrom": 10.614, "positions_angstrom": {"Al": [[2.955, 6.112, 5.962], [6.712, 6.203, 9.103], [8.963, 3.886, 10.237], [7.394, 2.776, 2.461], [1.112, 7.899, 2.151], [3.063, 9.724, 2.715], [10.44, 0.853, 5.351], [8.402, 5.419, 1.966], [9.955, 2.209, 2.738], [2.896, 5.296, 3.072], [0.836, 5.518, 0.696], [9.541, 1.924, 8.224], [3.732, 2.52, 9.344], [3.51, 3.519, 5.154], [2.702, 0.701, 5.537], [7.913, 10.488, 3.74], [4.011, 1.96, 3.16], [1.021, 8.645, 5.182], [2.534, 8.803, 10.171], [6.656, 8.098, 2.25], [6.39, 9.362, 6.089], [6.293, 4.226, 0.239], [8.433, 4.501, 4.523], [0.668, 3.398, 5.733], [0.039, 6.186, 6.21], [6.769, 1.833, 9.697], [9.055, 7.732, 3.868], [6.322, 2.035, 5.439], [9.453, 7.998, 0.858]], "O": [[3.655, 6.622, 4.341], [9.991, 4.668, 5.412], [3.065, 6.027, 7.746], [1.726, 3.982, 1.175], [9.542, 9.089, 7.967], [7.572, 4.862, 9.736], [1.179, 10.362, 5.702], [5.695, 1.715, 2.231], [0.376, 7.257, 0.505], [3.565, 10.361, 6.719], [6.155, 0.472, 10.598], [5.939, 6.858, 3.391], [7.948, 7.166, 1.291], [9.688, 5.024, 0.757], [4.651, 2.122, 4.944], [3.703, 9.634, 9.146], [4.011, 5.864, 1.708], [9.461, 9.408, 10.424], [4.52, 1.247, 8.426], [2.69, 1.856, 1.987], [2.165, 9.105, 1.255], [10.14, 7.657, 5.185], [0.99, 4.772, 7.23], [10.442, 0.543, 8.906], [3.355, 7.245, 10.326], [4.579, 4.802, 5.891], [7.693, 2.747, 0.393], [7.139, 5.233, 5.597], [10.041, 3.269, 9.135], [1.805, 8.709, 3.622], [9.011, 3.729, 2.81], [8.617, 6.051, 3.58], [4.243, 10.502, 1.463], [5.31, 3.012, 10.036], [1.075, 9.047, 9.213], [5.392, 7.907, 0.964], [1.492, 5.367, 9.622], [10.223, 2.079, 6.607], [7.621, 8.698, 3.72], [4.454, 8.757, 3.289], [7.837, 1.583, 8.399], [5.951, 5.64, 7.682], [0.313, 1.947, 1.276], [2.272, 2.406, 5.865], [7.274, 2.99, 4.316], [3.715, 3.733, 3.362], [1.497, 6.151, 2.375], [5.242, 8.102, 5.537], [3.219, 0.452, 3.874], [7.683, 7.638, 8.905], [5.742, 9.817, 7.678], [10.007, 8.363, 2.504], [5.406, 5.821, 10.314], [8.43, 1.251, 2.676], [6.251, 3.227, 6.816], [2.164, 4.784, 4.968], [6.811, 4.501, 1.886], [1.613, 7.243, 6.114], [2.959, 3.701, 8.357], [9.337, 10.372, 4.713], [6.639, 10.001, 2.125], [6.701, 0.271, 5.158], [0.253, 2.192, 4.221], [7.761, 8.33, 6.507], [2.294, 2.031, 10.243], [9.435, 6.64, 7.479]], "P": [[4.481, 6.755, 0.594], [2.109, 4.974, 8.318], [4.362, 10.387, 8.014], [5.666, 0.325, 1.4], [4.86, 7.586, 4.147], [8.586, 7.874, 7.68], [6.035, 4.713, 6.487], [1.743, 2.463, 0.997], [10.333, 9.708, 9.211]]}}, "run_times": ["melt and quench on the learned potential PET-MAD-S 1.6 (with VASP's single points, to correct its pressure), 6 runs (98 to 104 atoms): 4,695 to 9,529 s each on 4 vCPUs (AMD EPYC, Intel Xeon).", "r²SCAN+rVV10 relaxation in VASP, 6 runs (98 to 104 atoms): 213 to 396 s each on 16 vCPUs (AMD EPYC, Intel Xeon).", "r²SCAN response to a field in VASP, 4 runs (98 to 104 atoms): 387 to 1,042 s each on 16 vCPUs (AMD EPYC, Intel Xeon).", "r²SCAN+rVV10 force constants in VASP, 4 runs (98 to 104 atoms): 356 to 687 s each on 16 vCPUs (AMD EPYC, Intel Xeon).", "r²SCAN+rVV10 elastic constants in VASP, 6 runs (98 to 104 atoms): 624 to 1,687 s each on 16 vCPUs (AMD EPYC).", "HSE06 levels in VASP, 4 runs (98 to 104 atoms): 80 to 176 s each on 16 vCPUs (AMD EPYC, Intel Xeon).", "r²SCAN optical spectrum in VASP, 4 runs (98 to 104 atoms): 357 to 728 s each on 16 vCPUs (AMD EPYC, Intel Xeon)."]}